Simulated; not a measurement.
{"formula": "LaSbO3", "space_group": "R3m", "property": "band gap", "method": {"name": "HSE06, without phonons or spin–orbit coupling, but for the values that name the coupling", "program": "dft", "known_error": "In our tests on crystals other than halides to which it gave 4 to 6 eV, HSE06 missed 14 measured band gaps by 0.4 eV on average, nearly always too narrow, and 28 edges of absorption by as much, either way."}, "notes": ["HSE06's band edges were sought on its k-mesh, at points where the ground state's bands lie at or near their edges, and where its own levels pointed to a narrower gap. So a place that symmetry doesn't fix is usually taken from those bands, and is only rough.", "The change that spin–orbit coupling makes to the gap is from HSE06 made self-consistent with it.", "Coordinates of k are in the reciprocal axes of the conventional cell."], "caution": "The crystal's structure or ground state is in some doubt; see the notes after the results.", "values": {"band_gap_eV": 4.77, "gap_type": "indirect", "valence_top_at": "near k = (0.3, 0.37, 0.52)", "conduction_bottom_at": "zone-boundary point k = (0.5, 0, 0.5)", "least_direct_gap_eV": 4.91, "least_direct_gap_at": "zone-boundary point k = (0.5, 0, 0.5)", "band_gap_with_spin_orbit_eV": 4.75, "least_direct_gap_with_spin_orbit_eV": 4.89}, "structure": {"cell": {"a": 6.598, "c": 8.238}, "sites": [["La", "3a", 0, 0, 0], ["Sb", "3a", 0, 0, 0.3868], ["O", "9b", 0.1944, 0.8056, 0.9123]], "relaxed_in": "r²SCAN", "starting_structure": "a calculated one from the Alexandria database"}, "ground_state": {"method": "r²SCAN", "program": "dft", "energy_above_hull_meV_per_atom": 122, "band_gap_eV": 3.97, "band_gap_with_spin_orbit_eV": 3.95, "magnetic_order": "none"}, "notes_on_the_results": {"notes": ["The remaining notes are on the crystal's structure and ground state.", "Another structure of this formula, one built by analogy with a form of LaAsO₃, in space group P2_1/m, lies 41 meV per atom below the crystal."]}, "run_times": {"this_property": ["HSE06 single point with band energies, 2 runs (5 atoms): 7 s (54 k-points, bands at 4 k-points) and 9 s (32 k-points, bands at 1 k-point) on 16 vCPUs (Intel Xeon).", "HSE06+SOC single point with band energies (5 atoms, 32 k-points, bands at 1 k-point): 24 s on 16 vCPUs (Intel Xeon).", "Together these used 11 vCPU-minutes."]}}